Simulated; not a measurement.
{"formula": "(H3O)In(HPO3)2", "space_group": "P6_3mc", "property": "spin–orbit splittings at the band edges", "method": {"name": "r²SCAN with spin–orbit coupling", "program": "dft", "known_error": "In our tests on 11 semiconductors with no atom heavier than tellurium, r²SCAN's split-off energies were typically 5% under the measured ones (in Carrier and Wei, arXiv:cond-mat/0403409), while its gaps are usually too narrow, and its spin splittings have had only one test against measurement (Sakano et al., arXiv:1205.3005)."}, "notes": ["The bands, and so the gap, were made self-consistent with spin–orbit coupling, with no atom moved.", "The remaining notes are on the crystal's structure and ground state.", "The gap in r²SCAN+rVV10 is typically 20 to 30% too narrow, by our tests."], "caution": "The crystal's structure or ground state is in some doubt; see the notes after the results.", "values": {"r²SCAN_gap_without_the_coupling_eV": 4.77, "r²SCAN_gap_with_the_coupling_eV": 4.77, "valence_top_at": "Γ", "conduction_bottom_at": "Γ", "valence_spin_splitting_meV": 0, "valence_spin_splitting_coefficient_α_eV_Å": "under 0.05", "conduction_spin_splitting_meV": 0, "conduction_spin_splitting_coefficient_α_eV_Å": "under 0.05"}, "structure": {"cell": {"a": 5.52, "c": 12.239}, "sites": [["In", "2b", "1/3", "2/3", 0], ["H", "2a", 0, 0, 0.0477], ["H", "2b", "1/3", "2/3", 0.7421], ["H", "6c", 0.2346, 0.7654, 0.3335], ["P", "2a", 0, 0, 0.4336], ["P", "2b", "1/3", "2/3", 0.6285], ["O", "2b", "1/3", "2/3", 0.3091], ["O", "6c", 0.1515, 0.8485, 0.8916], ["O", "6c", 0.4858, 0.5142, 0.5941]], "relaxed_in": "r²SCAN+rVV10", "starting_structure": "a measured one from the Crystallography Open Database"}, "ground_state": {"method": "r²SCAN+rVV10", "program": "dft", "energy_above_hull_meV_per_atom": 55, "magnetic_order": "none"}, "notes_on_the_results": {"notes": ["Without the coupling, neither edge is a threefold level that lies clear of the other bands, so no split-off energy is given.", "Spins at the valence edge: the band's two branches lie within 1 meV of each other. Near Γ they have no splitting that is linear in k, or one with a coefficient under 0.05 eV Å.", "Spins at the conduction edge: the band's two branches lie within 1 meV of each other. Near Γ they have no splitting that is linear in k, or one with a coefficient under 0.05 eV Å. The fit gives about 0.025, which is too small to be resolved here.", "The remaining notes are on the crystal's structure and ground state.", "Its cell's c ends 7% shorter than in the measured structure from which it began. The calculation leaves out thermal and zero-point expansion."]}, "run_times": {"this_property": ["r²SCAN single point, 2 runs (30 atoms): 13 s (32 k-points) and 21 s (147 k-points) on 4 vCPUs (AMD EPYC).", "r²SCAN single point with band energies (30 atoms, 32 k-points, bands at 36 k-points): 12 s on 16 vCPUs (AMD EPYC).", "r²SCAN single point with band energies (30 atoms, 32 k-points, bands at 3 k-points): 14 s on 4 vCPUs (AMD EPYC).", "r²SCAN+SOC single point with band energies (30 atoms, 32 k-points, with a search for the band edges over many further k-points): 50 s on 16 vCPUs (AMD EPYC).", "Together these used 20 vCPU-minutes."]}}